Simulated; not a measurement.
{"formula": "CsBrF4", "space_group": "Immm", "property": "phonon spectrum", "method": {"name": "harmonic phonons by finite displacements in r²SCAN", "program": "The DFT code for the forces and phonopy 4.13 for the interpolation, with our own scripts for the force constants and sums", "known_error": "In our tests of r²SCAN on insulators without moments, the highest optical frequency at Γ, without any longitudinal shift, was typically 1.3% from the measured one (91 crystals) and the entropy at 298 K 1.2% (62), with nine in ten within about 6 and 4%, but one soft polar mode was 30% too low."}, "notes": ["The force constants are from frozen waves at 5 distinct wavevectors, on a superlattice that is at least 11 Å across.", "The LO–TO splitting is from Born charges and ε∞ found by perturbation theory with r²SCAN.", "The optical frequencies at Γ are without the shift of the longitudinal modes.", "The sums over the modes are given whether or not the crystal survives to each temperature, and leave out anharmonicity and thermal expansion.", "An instability between the calculated wavevectors could be missed, as could a weak one to a uniform strain.", "The Debye temperature is that of a Debye spectrum with the same mean frequency, and can lie far from the usual one, which rests on the sound waves.", "Wavevectors q are in the reciprocal axes of the conventional cell.", "The remaining notes are on the crystal's structure and ground state.", "The gap of a halide in r²SCAN is typically 25 to 35% too narrow, by our tests."], "caution": "Some of these results are doubtful; see the notes after them.", "structure": {"cell": {"a": 5.538, "b": 6.924, "c": 12.302}, "sites": [["Cs", "4i", 0, 0, 0.2164], ["Br", "2b", 0, 0.5, 0.5], ["Br", "2d", 0.5, 0, 0.5], ["F", "4g", 0, 0.2247, 0], ["F", "4j", 0.5, 0, 0.3436], ["F", "8l", 0, 0.308, 0.3881]], "relaxed_in": "r²SCAN", "starting_structure": "a calculated one from the Materials Project"}, "values": {"has_imaginary_modes": false, "highest_frequency_cm-1": 567, "optical_frequencies_at_gamma_cm-1": [41, 51, 56, 62, 64, 66, 68, 70, 81, 84, 85, 86, 86, 103, 123, 159, 176, 191, 196, 201, 204, 229, 237, 302, 320, 424, 425, 425, 451, 455, 482, 509, 513], "highest_longitudinal_frequency_at_gamma_cm-1": 567, "frequencies_at_zone_boundary_cm-1": {"q = (0, 1/2, 1/2)": [25, 26, 42, 42, 54, 57, 57, 62, 64, 67, 69, 78, 80, 86, 87, 88, 101, 124, 162, 181, 192, 195, 200, 201, 227, 239, 311, 313, 419, 423, 459, 462, 498, 505, 515, 533], "q = (1/2, 0, 1/2)": [30, 41, 43, 48, 56, 58, 62, 62, 63, 70, 77, 79, 82, 83, 84, 93, 105, 113, 160, 177, 188, 196, 200, 203, 227, 239, 317, 321, 424, 424, 452, 455, 458, 470, 509, 513], "q = (0, 0, 1)": [33, 35, 41, 43, 47, 50, 51, 59, 67, 71, 74, 79, 82, 86, 86, 88, 103, 122, 160, 177, 191, 192, 201, 204, 232, 237, 303, 320, 420, 424, 428, 429, 482, 509, 515, 565], "q = (1/2, 1/2, 0)": [40, 40, 45, 47, 47, 52, 59, 60, 63, 70, 77, 78, 86, 86, 90, 94, 106, 118, 161, 180, 181, 198, 202, 204, 226, 241, 309, 312, 421, 429, 435, 467, 471, 494, 508, 512]}, "dispersion_cm-1": {"(ζ, 0, 0)": {"ζ = 0": [0, 0, 0, 41, 51, 56, 64, 66, 68, 70, 81, 84, 84, 85, 86, 91, 103, 123, 159, 176, 191, 196, 201, 203, 229, 237, 319, 327, 424, 425, 425, 451, 455, 482, 509, 513], "ζ = 1/2*": [29, 42, 42, 47, 53, 58, 59, 63, 70, 74, 75, 81, 82, 83, 84, 89, 106, 113, 159, 177, 188, 195, 201, 203, 227, 239, 315, 325, 424, 424, 439, 451, 456, 483, 509, 514], "ζ = 1": [33, 35, 41, 43, 47, 50, 51, 59, 67, 71, 74, 79, 82, 86, 86, 88, 103, 122, 160, 177, 191, 192, 201, 204, 232, 237, 303, 320, 420, 424, 428, 429, 482, 509, 515, 565]}, "(0, ζ, 0)": {"ζ = 0": [0, 0, 0, 41, 51, 62, 64, 64, 66, 68, 79, 81, 84, 85, 85, 86, 103, 123, 160, 177, 191, 196, 201, 203, 229, 237, 302, 320, 424, 425, 451, 455, 482, 509, 513, 557], "ζ = 1/2*": [25, 30, 43, 45, 49, 53, 53, 61, 64, 67, 76, 79, 80, 87, 87, 88, 101, 124, 161, 182, 191, 193, 201, 202, 227, 239, 311, 313, 420, 420, 441, 482, 495, 506, 512, 537], "ζ = 1": [33, 35, 41, 43, 47, 50, 51, 59, 67, 71, 74, 79, 82, 86, 86, 88, 103, 122, 160, 177, 191, 192, 201, 204, 232, 237, 303, 320, 420, 424, 428, 429, 482, 509, 515, 565]}, "(0, 0, ζ)": {"ζ = 0": [0, 0, 0, 41, 51, 56, 62, 64, 66, 68, 70, 81, 84, 85, 86, 103, 113, 123, 159, 176, 191, 196, 201, 204, 229, 237, 302, 320, 424, 425, 425, 455, 482, 509, 513, 567], "ζ = 1/2*": [14, 18, 43, 50, 51, 54, 55, 56, 62, 67, 70, 76, 84, 85, 87, 103, 104, 123, 160, 177, 191, 195, 201, 201, 231, 237, 303, 320, 422, 423, 429, 442, 482, 510, 515, 566], "ζ = 1": [33, 35, 41, 43, 47, 50, 51, 59, 67, 71, 74, 79, 82, 86, 86, 88, 103, 122, 160, 177, 191, 192, 201, 204, 232, 237, 303, 320, 420, 424, 428, 429, 482, 509, 515, 565]}}, "density_of_states": {"bin_width_cm-1": 40, "percent_of_modes": [6, 28, 15, 2, 10, 10, 1, 5, 1, 0, 7, 6, 8, 1, 0]}, "mean_frequency_cm-1": 200, "mean_frequency_by_element_cm-1": {"Cs": 57, "Br": 216, "F": 232}, "debye_temperature_of_the_mean_frequency_K": 384, "widest_gap_cm-1": 87, "branch_groups": [{"branches": 18, "range_cm-1": [0, 124], "kinetic_energy_percent": {"F": 50, "Cs": 33, "Br": 17}}, {"branches": 1, "range_cm-1": [159, 162], "kinetic_energy_percent": {"F": 85, "Br": 14}}, {"branches": 5, "range_cm-1": [176, 204], "kinetic_energy_percent": {"F": 94}}, {"branches": 2, "range_cm-1": [226, 241], "kinetic_energy_percent": {"F": 100}}, {"branches": 2, "range_cm-1": [302, 327], "kinetic_energy_percent": {"F": 56, "Br": 44}}, {"branches": 8, "range_cm-1": [414, 567], "kinetic_energy_percent": {"F": 80, "Br": 20}}], "zero_point_energy_meV_per_atom": 37.2, "vibrational_free_energy_meV_per_atom": {"50 K": 36, "100 K": 30, "200 K": 7, "298 K": -26, "600 K": -168, "1000 K": -414}, "vibrational_entropy_J_per_K_mol_atoms": {"50 K": 7.1, "100 K": 15.6, "200 K": 27.8, "298 K": 36.3, "600 K": 52.7, "1000 K": 65.2}, "isochoric_heat_capacity_J_per_K_mol_atoms": {"50 K": 9.7, "100 K": 15.0, "200 K": 20.1, "298 K": 22.3, "600 K": 24.2, "1000 K": 24.7}, "isochoric_specific_heat_at_298_K_J_per_g_K": 0.463, "mean_on_site_force_constant_N_per_m": {"Cs": 30, "Br": 364, "F": 89}, "rms_displacement_along_one_axis_at_298_K_Å": null, "rms_displacement_along_one_axis_at_0_K_Å": null, "rms_displacement_by_axis_at_298_K_Å": null}, "ground_state": {"method": "r²SCAN", "program": "dft", "energy_above_hull_meV_per_atom": 0, "magnetic_order": "none"}, "notes_on_the_results": {"notes": ["No mode is imaginary at the wavevectors that were calculated. Between them the interpolation dips to 5i cm⁻¹ in a few modes, which is probably its own error.", "The zone's boundary is listed only where a wave doubles the cell. The softest mode there has 43% of its kinetic energy on Cs, 35% on F and 22% on Br, and moves the atoms mostly along a.", "The displacements are unsettled and may be far off, and the sums at 50 to 200 K are less sure than the rest, since they rest on the longest waves, which the interpolation makes too soft.", "The dispersion's lines are in the reciprocal axes of the conventional cell, and run from Γ up to the wave that doubles the primitive cell. A point with * is interpolated, which is least sure for the lowest branches, and can make a real mode imaginary. At ζ = 0 the longitudinal modes have their shift for that direction. Here the interpolation may well make the lowest modes too soft."]}, "run_times": {"this_property": ["r²SCAN single point, 15 runs (12 atoms, 4×4×4 k-mesh): 11 to 17 s each on 4 vCPUs (AMD EPYC), summing to 3.7 min.", "r²SCAN single point, 42 runs (24 atoms, 32 k-points): 7 to 13 s each on 16 vCPUs, summing to 7.1 min.", "r²SCAN DFPT permittivity and Born charges with their ground state (12 atoms, 48 k-points, further k-points of its own for the field's response): 10 s on 16 vCPUs (AMD EPYC).", "phonopy, phonon spectrum and thermal properties from given force constants (12 atoms): 14 s on 4 vCPUs (Intel Xeon).", "phonopy, phonon density of states from given force constants (12 atoms): 7 s on 4 vCPUs (Intel Xeon).", "phonopy, phonon dispersion from given force constants (12 atoms): 2 s on 4 vCPUs (Intel Xeon).", "Together these used 2.2 vCPU-hours."]}}